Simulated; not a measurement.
{"material": "amorphous Si₀.₇B₀.₃O₁.₃₅N₀.₃₄ on GaAs", "family": "amorphous insulators on silicon, germanium and other cubic channels", "design": {"channel": "GaAs", "host": "Si", "guest": "B", "share": 0.3, "nitrogen": 0.2}, "what": "band alignment of amorphous Si₀.₇B₀.₃O₁.₃₅N₀.₃₄ and GaAs(001), as the mean of 10 stacks", "method": "A stack is periodic, with two abrupt interfaces on GaAs(001), and has no native oxide, interlayer, hydrogen or fixed charge. Both of the channel's faces end in Ga. The insulator has just enough extra anions to take the electrons of the faces' cut bonds. The insulator was melted and quenched between the faces by the learned potential PET-MAD, with every mass set to 25 u, under restraints that keep the channel whole, its back bonds free of anions, the anions apart and the film unpolarised. Then r²SCAN relaxed it for up to about eight steps at one k-point, with the channel's inner planes held, and lined up the two sides by the potentials at their atoms. The insulator's edges are medians over 5 cells of the glass alone, which PET-MAD quenched and r²SCAN relaxed. They are from PBE0 with 1/ε∞ of exact exchange, in one snapshot of PET-MAD's zero-point and 300 K vibrations. The channel's edges are HSE06's at r²SCAN's lattice, with the valence edge raised as spin–orbit coupling raises r²SCAN's. The code is our DFT code, but for the channel's lattice and spin–orbit shift and the glass's ε∞, which are VASP's. The optical permittivity is from r²SCAN in VASP.", "check_against_measurements": {"summary": "This method failed its check, against internal photoemission from one group on 12 channels and photoemission from seven groups on silicon. Between channels, a change in the insulator's conduction edge over the channel's valence edge was 0.68 eV off (root mean square), where 0.5 was allowed and predicting no change gives 0.70. A change of insulator was 0.69 eV off for electrons, against 0.64, and 0.87 for holes, against 0.92. Without silica, both were about twice as far off as predicting no change. Against internal photoemission, the conduction edges of insulators other than silica lay 0.5 eV too low on silicon, on average, and 0.5 eV too high on germanium. Barriers for holes were 0.7 eV too high on average, and Al₂O₃'s and HfO₂'s on silicon 0.9 to 2.3 eV too high. Nine of the alloy channels weren't compared, SiGe among them. The channel's gap, which the barrier for electrons subtracts, is unchecked, as are the density, the permittivity and the bonds.", "properties": {}}, "caveats": ["The potential feels no long-range field, and it sets where the ions near the interface end up, and so the interface's dipole. Melting eight pairs again in r²SCAN moved their mean barriers by up to 0.7 eV, and the standard errors leave that out.", "A stack has a gap if r²SCAN gives it over 0.3 eV at its one k-point. The others are averaged in, and the mean is unsound if they are the majority.", "By our own rule, a cell is partly crystallised if its cations' strongest Bragg peak is over half a perfect crystal's. Glassy ones have 0.15 to 0.4 of it, and some lie between.", "The hybrid's gaps of these glasses can miss those of real films by about 2 eV either way. Silica's is 9.9 eV against a measured 8.9 (Afanas'ev and Stesmans, 2000)."], "percent_of_stacks_with_a_gap": 40.0, "channel_gap_ev": 1.231, "values": {"electron_barrier_ev": null, "hole_barrier_ev": null, "insulator_gap_ev": 7.843, "density_g_cm3": 2.2, "optical_permittivity": 2.382}, "standard_errors_of_sampling": {"electron_barrier_ev": 0.224, "hole_barrier_ev": 0.22, "insulator_gap_ev": 0.086, "density_g_cm3": 0.035, "optical_permittivity": 0.025}, "standard_deviation_between_stacks_ev": 0.57, "with_the_glass_edges_from": {"r2scan": {"electron_barrier_ev": null, "hole_barrier_ev": null}, "hse06": {"electron_barrier_ev": null, "hole_barrier_ev": null}, "dielectric_dependent_pbe0_at_rest": {"electron_barrier_ev": null, "hole_barrier_ev": null}}, "partly_crystallised_but_counted_with_the_rest": {"stacks": "0 of 10", "cells_of_the_glass": "0 of 5"}, "definitions": "The barrier for holes is the channel's valence edge less the insulator's, and that for electrons is the insulator's conduction edge less the channel's. By our own rule, the glass's valence edge passes over one filled level for every 20 anions, which in oxides usually puts it 0.2 to 0.7 eV under the highest, and with nitrogen can put it further. Its conduction edge passes over up to as many empty levels that are spread over fewer than ten atoms.", "notes_on_the_results": {"why_null": "Most of this design's stacks have no gap, so charge can cross their interfaces and pin the line-up. The mean barriers are left null, as are those of each stack with no gap."}, "run_times": ["r²SCAN and HSE06 on the channel's crystal in our DFT code (8 atoms): 46 s on 16 vCPUs (Intel Xeon).", "melt, quench and vibrations of the glass with PET-MAD, 6 runs (126 atoms): 1,902 to 2,313 s each on 4 vCPUs (AMD EPYC, Intel Xeon).", "r²SCAN relaxation of the glass in our DFT code, with no result: 1,329 s on 16 vCPUs (Intel Xeon).", "r²SCAN relaxation of the glass in our DFT code, 5 runs (126 atoms): 247 to 482 s each on 16 vCPUs (Intel Xeon).", "levels of the glass in our DFT code, once with HSE06 and twice with dielectric-dependent PBE0, 5 runs (126 atoms): 265 to 367 s each on 16 vCPUs (AMD EPYC, Intel Xeon).", "melt and quench of the insulator on the channel with PET-MAD, 10 runs (260 atoms): 509 to 1,192 s each on 16 vCPUs (AMD EPYC, Intel Xeon).", "r²SCAN relaxation of the stack in our DFT code, 10 runs (260 atoms): 270 to 664 s each on 16 vCPUs (Intel Xeon)."]}